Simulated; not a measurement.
{"material": "amorphous Ta₈₀Hf₁₃Si₇ oxide", "nominal_atomic_percent": {"Hf": 3.82, "O": 70.59, "Si": 2.06, "Ta": 23.53}, "how_its_cells_were_made": "The learned potential PET-MAD-S 1.6 cooled 6 melts of about 102 atoms (starting temperature 4100 to 4400 K) at 89 to 96 K/ps, with its pressure corrected to DFT's, to 45% of their starting temperature, and then to 300 K in a few ps. VASP, in r²SCAN+rVV10 without spin, then relaxed each glass's atoms and volume at 0 K. Springs kept the hot anions from pairing. So fast a quench leaves more disorder than a real glass has, and the composition may really crystallise or unmix.", "cell": "Number 4 of 6. One cell's values scatter about the glass's.", "atoms_in_the_cell": {"Hf": 4, "O": 72, "Si": 2, "Ta": 24}, "structure": {"method": "A learned potential's quench, last relaxed in r²SCAN+rVV10 by our DFT code.", "cubic_cell_side_angstrom": 11.163, "positions_angstrom": {"Hf": [[10.91, 5.8, 0.12], [9.25, 6.82, 8.19], [0.84, 0.49, 10.57], [9.0, 7.67, 4.29]], "O": [[0.51, 2.1, 7.45], [3.36, 3.68, 5.74], [11.0, 10.09, 2.7], [0.14, 10.19, 9.22], [10.93, 4.55, 7.14], [7.86, 7.39, 9.7], [1.53, 3.79, 9.21], [3.92, 4.78, 10.81], [6.71, 2.3, 6.42], [9.03, 2.92, 8.22], [9.92, 6.63, 6.09], [6.5, 8.64, 1.2], [6.08, 5.32, 9.27], [10.73, 1.76, 9.76], [2.53, 8.63, 9.06], [4.65, 2.05, 10.62], [1.57, 6.37, 10.26], [2.55, 10.54, 2.75], [2.63, 5.06, 3.53], [8.6, 9.66, 0.17], [4.17, 3.76, 8.39], [7.69, 6.46, 3.1], [0.67, 7.42, 1.71], [8.98, 3.66, 1.93], [3.36, 6.28, 8.01], [4.78, 6.59, 4.62], [0.81, 3.45, 4.72], [7.34, 10.91, 2.19], [4.66, 10.48, 0.34], [10.39, 5.89, 3.67], [4.98, 9.0, 3.32], [6.6, 3.82, 0.49], [2.35, 7.88, 3.49], [2.52, 8.13, 6.26], [9.05, 8.52, 2.32], [9.67, 2.88, 5.64], [4.46, 1.35, 5.51], [10.38, 7.73, 10.54], [3.7, 10.26, 5.18], [6.0, 4.56, 6.2], [10.24, 0.15, 0.45], [9.55, 1.19, 2.54], [4.48, 10.07, 8.36], [10.26, 5.45, 9.29], [8.56, 9.57, 4.69], [8.45, 1.82, 11.04], [2.95, 2.49, 3.43], [0.78, 1.85, 0.95], [4.95, 8.6, 6.45], [8.91, 8.74, 7.38], [4.67, 1.23, 7.86], [4.89, 0.54, 2.91], [6.7, 10.7, 6.32], [9.09, 6.12, 0.96], [5.23, 7.71, 9.49], [2.65, 0.46, 9.78], [7.37, 7.21, 5.41], [6.39, 4.45, 3.18], [8.68, 0.27, 8.05], [11.08, 8.44, 4.75], [8.39, 4.74, 5.14], [0.75, 4.91, 1.69], [0.17, 7.68, 7.99], [1.63, 0.86, 5.02], [1.08, 5.92, 5.28], [10.22, 0.07, 5.94], [10.44, 3.83, 10.92], [6.5, 0.27, 9.67], [1.35, 9.58, 0.31], [6.67, 6.38, 0.43], [8.09, 5.35, 7.66], [6.67, 2.85, 8.9]], "Si": [[2.46, 3.71, 4.38], [6.4, 6.68, 10.0]], "Ta": [[7.95, 3.68, 6.75], [9.23, 10.56, 1.86], [10.8, 3.5, 8.92], [0.71, 8.57, 9.73], [5.48, 3.71, 10.18], [4.01, 8.08, 8.09], [8.17, 7.93, 0.67], [1.07, 6.08, 3.06], [2.77, 5.14, 9.42], [3.92, 8.25, 4.67], [7.91, 1.4, 9.31], [0.09, 1.62, 5.79], [6.52, 5.73, 4.66], [1.33, 9.23, 2.19], [4.51, 0.33, 9.88], [10.44, 4.75, 5.38], [5.65, 10.19, 1.95], [3.32, 0.72, 3.95], [8.63, 10.28, 6.47], [7.61, 4.88, 1.75], [4.82, 2.97, 6.77], [10.07, 2.19, 0.94], [4.92, 10.85, 6.62], [0.69, 7.56, 6.12]]}}, "density": {"method": "The volume that VASP's r²SCAN+rVV10 gave after the learned potential's quench.", "known_error": "It was 4% from the measured density (root mean square) in 45 oxide glasses and dense films.", "g_per_cm3": 7.48}, "thermal_conductivity": {"method": "Calculated by the harmonic theory of Allen and Feldman, in r²SCAN+rVV10 without spin, by our plane-wave PAW DFT code. That relaxed the cell's atoms again at its volume, to 0.003 eV/Å, and found its force constants by perturbation theory, at 500 eV and Γ. They were interpolated to 4×4×4 wavevectors, with the long-ranged forces of the Born charges. A mode's diffusivity sums its couplings to the others by the heat flux, and we gave that sum's delta function a Gaussian's standard deviation of 1.1 meV, which is four spacings of the lower half of the modes. The modes have Bose–Einstein statistics, and the structure is frozen at every temperature. Anharmonicity, the long free paths of sound waves, any electrons' heat and a film's interfaces are left out.", "known_error": "It usually reads low, and it failed its check on films. For about 55 bulk oxide glasses at room temperature, it gave a median 0.8 of the measured value, and 0.65 to 1.1 for eight in ten. About a quarter of those were measured as diffusivities, which we multiplied by our own heat capacities. For 19 oxide and nitride films the median was 0.8 too, but that range was 0.5 to 1.6, and it predicted the changes between one laboratory's films no better than assuming none. In–Zn and In–Ga–Zn oxides read 0.45 to 0.75, and no oxide of Hf or Zr could be checked. Other temperatures are nearly unchecked, and the cold values can be much lower still, as Si₃N₄'s was at 100 K.", "at_300_k_w_per_m_k": 0.662, "along_x_y_and_z_at_300_k_w_per_m_k": [0.695, 0.706, 0.584], "by_temperature_w_per_m_k": {"100 K": 0.347, "150 K": 0.462, "200 K": 0.548, "250 K": 0.613, "300 K": 0.662, "400 K": 0.727, "500 K": 0.766, "600 K": 0.79}}, "dielectric_response": {"method": "Perturbation theory in r²SCAN+rVV10 by our DFT code, on a shifted 2×2×2 mesh, with the ions' part from the harmonic modes at Γ. One soft mode can dominate that part in a cell.", "known_error": "These weren't themselves checked against measurements. In 356 oxide cells both constants were a median 2% above those of a method in VASP, whose static constant erred by about 25% against measured oxides. That one was 1.6 to 1.8 times too high for five of nine films with much La or Zr, and only 0.4 to 0.6 of the four highest measured constants, those of Nb₂O₅, SrTa₂O₆, LaLuO₃ and a bismuth borate.", "electronic_dielectric_constant": 4.16, "static_dielectric_constant": 17.5, "mean_born_charges_e": {"Hf": 5.31, "O": -2.4, "Si": 3.93, "Ta": 6.0}}, "run_times": ["r²SCAN+rVV10 relaxation, perturbation theory with a field and Allen–Feldman sums in our DFT code (102 atoms): 870 s on 16 vCPUs (AMD EPYC)."]}